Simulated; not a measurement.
{"material": "amorphous Si₅₇K₃₀B₁₃ oxide", "nominal_atomic_percent": {"B": 5.23, "K": 12.07, "O": 59.76, "Si": 22.94}, "how_its_cells_were_made": "The learned potential PET-MAD-S 1.6 cooled 6 melts of about 102 atoms (starting temperature 4200 to 4400 K) at 120 K/ps, with its pressure corrected to DFT's, to 45% of their starting temperature, and then to 300 K in a few ps. VASP, in r²SCAN+rVV10 without spin, then relaxed each glass's atoms and volume at 0 K. Springs kept the hot anions from pairing. So fast a quench leaves more disorder than a real glass has, and the composition may really crystallise or unmix.", "caution": "Some of these results are doubtful; see the notes after them.", "cells": 6, "density": {"method": "The volume that VASP's r²SCAN+rVV10 gave after the learned potential's quench.", "known_error": "It was 4% from the measured density (root mean square) in 45 oxide glasses and dense films.", "g_per_cm3": 2.22}, "thermal_conductivity": {"method": "Calculated by the harmonic theory of Allen and Feldman, in r²SCAN+rVV10 without spin, by our plane-wave PAW DFT code. That relaxed each cell's atoms again at its volume, to 0.003 eV/Å, and found its force constants by perturbation theory, at 500 eV and Γ. They were interpolated to 4×4×4 wavevectors, with the long-ranged forces of the Born charges. A mode's diffusivity sums its couplings to the others by the heat flux, and we gave that sum's delta function a Gaussian's standard deviation of 1.3 to 1.4 meV, which is four spacings of the lower half of the modes. The modes have Bose–Einstein statistics, and the structure is frozen at every temperature. Anharmonicity, the long free paths of sound waves, any electrons' heat and a film's interfaces are left out.", "known_error": "It usually reads low, and it failed its check on films. For about 55 bulk oxide glasses at room temperature, it gave a median 0.8 of the measured value, and 0.65 to 1.1 for eight in ten. About a quarter of those were measured as diffusivities, which we multiplied by our own heat capacities. For 19 oxide and nitride films the median was 0.8 too, but that range was 0.5 to 1.6, and it predicted the changes between one laboratory's films no better than assuming none. In–Zn and In–Ga–Zn oxides read 0.45 to 0.75, and no oxide of Hf or Zr could be checked. Other temperatures are nearly unchecked, and the cold values can be much lower still, as Si₃N₄'s was at 100 K.", "numerical_tests": "In tests on three to fourteen oxide cells each, other k-points, a higher cutoff or HSE06 moved the value at 300 K by under 2%. Twice the atoms moved Al₂O₃'s by 2%, and SiO₂'s by −1 ± 8%. VASP's force constants, with our own sum, agreed within 3% in two cells.", "at_300_k_w_per_m_k": 0.585, "its_standard_error_over_the_cells": 0.009, "by_cell_at_300_k_w_per_m_k": {"1": 0.571, "2": 0.59, "3": 0.603, "4": 0.614, "5": 0.555, "6": 0.577}, "thermal_diffusivity_at_300_k_mm2_per_s": 0.352, "by_temperature_w_per_m_k": {"100 K": 0.338, "150 K": 0.434, "200 K": 0.5, "250 K": 0.548, "300 K": 0.585, "400 K": 0.637, "500 K": 0.671, "600 K": 0.694}}, "minimum_thermal_conductivity": {"method": "Cahill and Pohl's formula, for comparison, with the speeds of sound from Voigt's averages of VASP's r²SCAN+rVV10 elastic constants. For those a learned potential proposed how the ions follow a strain.", "known_error": "For about 75 oxides and nitrides, the value at 300 K was a median 1.0 times the measured one, and 0.7 to 1.6 for eight in ten. Such cells' Young's moduli average about a fifth under the measured ones, so the speeds are probably a tenth low.", "longitudinal_and_transverse_speeds_km_per_s": [4.38, 2.54], "at_300_k_w_per_m_k": 0.77, "at_high_temperature_w_per_m_k": 0.83}, "thermodynamics": {"method": "Our harmonic sums over the same r²SCAN+rVV10 modes of our DFT code, at constant volume.", "known_error": "They weren't checked against measurements. They leave out anharmonicity, expansion, the glass transition and the configurational entropy.", "heat_capacity_j_per_g_k": {"100 K": 0.337, "150 K": 0.472, "200 K": 0.581, "250 K": 0.671, "300 K": 0.747, "400 K": 0.863, "500 K": 0.942, "600 K": 0.997}, "vibrational_entropy_at_300_k_j_per_k_and_mole_of_atoms": 18.1, "zero_point_energy_mev_per_atom": 94.6}, "vibrations": {"method": "Our sums over the same harmonic r²SCAN+rVV10 modes and Allen–Feldman diffusivities of our DFT code, with the cells pooled. A participation ratio is 1 where all atoms share a mode's energy equally.", "known_error": "They weren't checked against measurements. In four cells of various glasses, VASP's wavenumbers agreed within about 5 cm⁻¹ (root mean square). So small a cell describes the lowest band poorly, and overstates a localised mode's participation ratio.", "columns": ["per cent of the modes", "their mean diffusivity in mm²/s", "per cent of the conductivity at 300 K", "their mean participation ratio at Γ", "per cent of the infrared intensity at Γ, by the Born charges of every cell"], "by_wavenumber_per_cm": {"0 to 100": [11.5, 0.549, 27.8, 0.23, 0.7], "100 to 200": [16.2, 0.44, 30.5, 0.31, 2.0], "200 to 300": [10.7, 0.324, 13.7, 0.37, 1.4], "300 to 400": [10.5, 0.298, 11.1, 0.4, 3.5], "400 to 500": [9.9, 0.26, 8.0, 0.4, 7.5], "500 to 600": [5.4, 0.163, 2.3, 0.28, 3.4], "600 to 700": [4.9, 0.198, 2.0, 0.28, 3.2], "700 to 800": [6.1, 0.184, 1.9, 0.24, 5.9], "800 to 900": [4.0, 0.095, 0.5, 0.15, 4.7], "900 to 1000": [4.6, 0.079, 0.3, 0.09, 15.9], "1000 to 1100": [7.4, 0.196, 1.1, 0.19, 28.8], "1100 to 1200": [5.9, 0.218, 0.7, 0.17, 11.8], "1200 to 1300": [1.0, 0.087, 0.0, 0.04, 2.6], "1300 to 1400": [0.3, 0.044, 0.0, 0.02, 1.6], "1400 to 1500": [1.0, 0.059, 0.0, 0.02, 4.2], "1500 to 1600": [0.3, 0.082, 0.0, 0.03, 1.6], "1900 to 2000": [0.1, 0.011, 0.0, 0.02, 0.6], "2000 to 2100": [0.1, 0.011, 0.0, 0.02, 0.5]}}, "dielectric_response": {"method": "Perturbation theory in r²SCAN+rVV10 by our DFT code, on a shifted 2×2×2 mesh, with the ions' part from the harmonic modes at Γ. One soft mode can dominate that part in a cell, so these are medians over every cell.", "known_error": "These weren't themselves checked against measurements. In 356 oxide cells both constants were a median 2% above those of a method in VASP, whose static constant erred by about 25% against measured oxides. That one was 1.6 to 1.8 times too high for five of nine films with much La or Zr, and only 0.4 to 0.6 of the four highest measured constants, those of Nb₂O₅, SrTa₂O₆, LaLuO₃ and a bismuth borate.", "electronic_dielectric_constant": 2.14, "static_dielectric_constant": 5.55, "mean_born_charges_e": {"B": 1.99, "K": 1.16, "O": -1.58, "Si": 3.04}}, "notes_on_the_results": {"caution": ["In these cells, as last relaxed in r²SCAN+rVV10 by our DFT code, boron has only two neighbours within 2 Å at 4 of 32 sites. The learned potential's fast quench often leaves such atoms, which a real glass needn't have. In r²SCAN+rVV10, cells with them typically have a harmonic mode at 1,800 to 2,100 cm⁻¹, which cells without them lack."]}, "run_times": ["r²SCAN+rVV10 relaxation, perturbation theory with a field and Allen–Feldman sums in our DFT code, 6 runs (98 to 104 atoms): 490 to 578 s each on 16 vCPUs (AMD EPYC)."]}